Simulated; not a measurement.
{"formula": "Al2GeO", "space_group": "I-42d", "property": "lattice thermal conductivity", "of": {"temperature_K": 600}, "method": {"name": "the phonons' Boltzmann equation by relaxation times, with three-phonon and isotope scattering but none by electrons, and wave-like tunnelling between branches, on forces from r²SCAN", "program": "The DFT code and phono3py 4.13, with our own scripts for the force constants", "known_error": "In our tests near 300 K, some in PBEsol, crystals that were too anharmonic for this method or had imaginary modes came out at 0.3 to 4 times the measured value."}, "notes": ["The crystal is taken as perfectly ordered, and any mixing of its elements on one kind of site, as in a solid solution, would usually lower the conductivity, and greatly if their masses differ widely.", "In r²SCAN the crystal has no gap, or one of under 0.1 eV. Heat that electrons carry, which is most of a good metal's, is left out, and so is their scattering of phonons. In our test, InAs, InSb and black phosphorus, whose calculated gaps are under 0.1 eV, came within 13% of their measured conductivities. Cu, TiC and θ-TaN came within 15% of the lattice's part in published calculations that have that scattering, but W was 4 times as high. Al was about 2 to 3.5 times as high as published even without it. TiN, HfN, TaC and NbC, which were checked for their high values, were 4 to 9 times as high as published lattice parts.", "The supercells' electrons are smeared by 0.2 eV, which weakens any anomaly that comes from the Fermi surface.", "Wavevectors q are in the reciprocal axes of the conventional cell."], "caution": "Some of these results are doubtful; see the notes after them.", "structure": {"cell": {"a": 4.888, "c": 10.532}, "sites": [["Al", "8d", 0.3388, 0.25, 0.125], ["Ge", "4a", 0, 0, 0], ["O", "4b", 0, 0, 0.5]], "relaxed_in": "r²SCAN", "starting_structure": "a guess, made by putting other elements into a known structure and scaling its cell"}, "values": {"conductivity_W_per_m_K": null}, "ground_state": {"method": "r²SCAN", "program": "dft", "energy_above_hull_meV_per_atom": 376, "magnetic_order": "none"}, "notes_on_the_results": {"notes": ["The conductivity isn't settled, since the fitted force constants give imaginary phonons, among them one of 52i cm⁻¹ at q = (1/4, 1/4, 0) (in the Brillouin zone of I-42d), with 49% of its kinetic energy on Ge, 35% on Al and 16% on O. That may be the fit's error or a real instability.", "With the imaginary modes simply left out, phono3py gives 1.8 W/(m K) at 600 K, as a mean over directions, with principal values from 1.6 to 2.1. That is by relaxation times and tunnelling, and without four-phonon scattering. It may be far off, and counts as no value. In our test in DFT, five real crystals with modes of up to 110i cm⁻¹ came out at 0.3 to 1.9 times their measured conductivities.", "A separate calculation of its harmonic spectrum, by frozen waves, found no imaginary mode at its own wavevectors.", "The remaining notes are on the crystal's structure and ground state.", "The crystal's relaxation moved far from the starting structure.", "The ground state's bands, in r²SCAN, touch or overlap only slightly, and that functional can close a real gap."]}, "run_times": {"this_property": ["Drawing of randomly displaced supercells: 1 s on 4 vCPUs (AMD EPYC).", "r²SCAN single point, 144 runs: from 8 s (24 atoms, 48 k-points) to 53 s (40 atoms, 96 k-points) on 16 vCPUs, summing to 39 min.", "phono3py, harmonic phonons, after a fit of force constants to given forces (8 atoms, 1,210 q-points): 21 s on 16 vCPUs (Intel Xeon).", "phono3py, phonon Boltzmann transport by relaxation times with three-phonon scattering, after a fit of force constants to given forces (8 atoms, 1,210 q-points): 75 s on 16 vCPUs (AMD EPYC).", "Together these used 11 vCPU-hours."]}}